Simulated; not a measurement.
{"formula": "La4BiAsTe2", "space_group": "P2/m", "property": "Bader charges", "method": {"name": "r²SCAN+rVV10, with Bader's analysis of the density", "program": "our DFT code", "known_error": "In our tests on over 100 crystals, our DFT code's and VASP's mean charges of an element differed by 0.01 e in the median, and by about 0.3 e at most, in perchlorates, where our DFT code's match a calculation with all the electrons."}, "notes": ["A Bader charge is not an oxidation state: in a salt it's usually smaller, and in an alloy it also counts how the atoms share the space.", "Our own script averages the atoms' charges, and gives any maximum of the density on a bond between two like atoms of a non-metal or metalloid to those atoms.", "Electrons between the atoms, as in an electride, count as an atom's unless the density has a maximum there.", "The values leave out spin–orbit coupling."], "values": {"mean_charges_e": {"La": 1.56, "Bi": -1.61, "As": -1.83, "Te": -1.39}, "mean_basin_volumes_Å3": {"La": 24.5, "Bi": 44.4, "As": 37.3, "Te": 43.6}}, "structure": {"cell": {"a": 7.891, "b": 4.526, "c": 7.91, "beta": 109.16}, "sites": [["La", "2m", 0.2303, 0, 0.7307], ["La", "2n", 0.239, 0.5, 0.2598], ["Bi", "1a", 0, 0, 0], ["As", "1f", 0, 0.5, 0.5], ["Te", "1e", 0.5, 0.5, 0], ["Te", "1g", 0.5, 0, 0.5]], "relaxed_in": "r²SCAN+rVV10", "starting_structure": "a calculated one from the Alexandria database"}, "ground_state": {"method": "r²SCAN+rVV10", "program": "our DFT code", "energy_above_hull_meV_per_atom": 20, "magnetic_order": "none"}, "run_times": {"this_property": ["Our DFT code, r²SCAN+rVV10 single point with Bader charges (8 atoms, 336 k-points): 17 s on 16 vCPUs (AMD EPYC)."]}}